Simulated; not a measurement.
{"formula": "ScNiSn", "space_group": "Pnma", "property": "Raman spectrum", "method": {"name": "harmonic modes at Γ, from force constants by perturbation theory in r²SCAN", "program": "The DFT code, with our own scripts for the modes and their symmetries", "known_error": "In our tests on 8 metals, half of 23 measured Raman lines were met within 2.1%, but three were 13 to 15% off."}, "notes": ["The lines' areas aren't calculated.", "The k-points can move a metal's low modes far: in our tests a denser mesh raised one by half in one metal, and made a large imaginary one real in another.", "The values leave out spin–orbit coupling."], "caution": "Some of these results are doubtful; see the notes after them.", "structure": {"cell": {"a": 6.672, "b": 4.348, "c": 7.44}, "sites": [["Sc", "4c", 0.0118, 0.25, 0.2091], ["Ni", "4c", 0.2968, 0.25, 0.9187], ["Sn", "4c", 0.1991, 0.25, 0.589]], "relaxed_in": "r²SCAN", "starting_structure": "a measured one from the Crystallography Open Database"}, "values": {"lines_allowed_by_symmetry": 18, "strongest_line_cm-1": null, "strongest_line_percent_of_area": null, "strongest_line_efficiency_1e-9_per_cm_per_sr": null, "total_efficiency_1e-9_per_cm_per_sr": null, "lines": [{"frequency_cm-1": 58, "symmetry": "B1g", "kinetic_energy_and_motion": "Sn 55%, Ni 26%, Sc 19%"}, {"frequency_cm-1": 59, "symmetry": "Ag", "kinetic_energy_and_motion": "Sn 60%, Ni 26%"}, {"frequency_cm-1": 88, "symmetry": "Ag", "kinetic_energy_and_motion": "Sn 61%, Ni 36%"}, {"frequency_cm-1": 90, "symmetry": "B3g", "kinetic_energy_and_motion": "Sn 57%, Ni 43%"}, {"frequency_cm-1": 102, "symmetry": "B2g", "kinetic_energy_and_motion": "Sn 50%, Ni 39%"}, {"frequency_cm-1": 121, "symmetry": "B2g", "kinetic_energy_and_motion": "Sn 65%, Sc 22%"}, {"frequency_cm-1": 132, "symmetry": "Ag", "kinetic_energy_and_motion": "Ni 73%, Sc 15%"}, {"frequency_cm-1": 160, "symmetry": "B2g", "kinetic_energy_and_motion": "Ni 54%, Sn 46%"}, {"frequency_cm-1": 162, "symmetry": "Ag", "kinetic_energy_and_motion": "Sc 97%"}, {"frequency_cm-1": 181, "symmetry": "B3g", "kinetic_energy_and_motion": "Sc 97%"}, {"frequency_cm-1": 192, "symmetry": "B1g", "kinetic_energy_and_motion": "Sc 57%, Ni 43%"}, {"frequency_cm-1": 193, "symmetry": "B2g", "kinetic_energy_and_motion": "Sc 85%"}, {"frequency_cm-1": 202, "symmetry": "B2g", "kinetic_energy_and_motion": "Ni 84%"}, {"frequency_cm-1": 207, "symmetry": "Ag", "kinetic_energy_and_motion": "Sc 70%, Sn 27%"}, {"frequency_cm-1": 232, "symmetry": "Ag", "kinetic_energy_and_motion": "Ni 60%, Sn 40%"}, {"frequency_cm-1": 238, "symmetry": "B3g", "kinetic_energy_and_motion": "Ni 55%, Sn 42%"}, {"frequency_cm-1": 238, "symmetry": "B2g", "kinetic_energy_and_motion": "Sc 76%, Sn 24%"}, {"frequency_cm-1": 250, "symmetry": "B1g", "kinetic_energy_and_motion": "Sn 45%, Ni 31%, Sc 24%"}], "optical_modes_by_where_symmetry_allows_them": {"Raman": "6Ag + 3B1g + 6B2g + 3B3g", "infrared": "5B1u + 2B2u + 5B3u", "neither Raman nor infrared": "3Au"}}, "ground_state": {"method": "r²SCAN", "program": "dft", "energy_above_hull_meV_per_atom": 0, "magnetic_order": "none"}, "notes_on_the_results": {"notes": ["In r²SCAN the crystal has no gap, so any laser would be in resonance.", "A separate calculation of its harmonic spectrum, by frozen waves, found no imaginary mode at its own wavevectors."]}, "run_times": {"this_property": ["r²SCAN DFPT Γ-point phonons with their ground state (12 atoms, 400 k-points): 76 min on 16 vCPUs (Intel Xeon)."]}}